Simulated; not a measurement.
{"material": "amorphous Pb₄₈Te₅₂ oxide", "nominal_atomic_percent": {"O": 60.32, "Pb": 19.05, "Te": 20.63}, "how_its_cells_were_made": "The learned potential PET-MAD-S 1.6 cooled 6 melts of about 100 atoms (starting temperature 3400 to 3900 K) at 75 to 86 K/ps, with its pressure corrected to DFT's, to 45% of their starting temperature, and then to 300 K in a few ps. VASP, in r²SCAN+rVV10 without spin, then relaxed each glass's atoms and volume at 0 K. Springs kept the hot anions from pairing. So fast a quench leaves more disorder than a real glass has, and the composition may really crystallise or unmix.", "cell": "Number 3 of 6. One cell's values scatter about the glass's.", "atoms_in_the_cell": {"O": 61, "Pb": 19, "Te": 21}, "structure": {"method": "A learned potential's quench, last relaxed in r²SCAN+rVV10 by our DFT code.", "cubic_cell_side_angstrom": 12.329, "positions_angstrom": {"O": [[9.96, 10.04, 1.71], [4.71, 1.76, 8.49], [8.03, 5.26, 11.36], [2.58, 6.24, 2.74], [4.86, 2.62, 11.37], [0.29, 9.9, 3.56], [6.53, 8.88, 7.36], [2.45, 0.1, 7.55], [7.06, 3.86, 3.89], [4.27, 10.7, 6.97], [2.83, 0.68, 0.64], [8.01, 8.9, 5.0], [11.99, 4.75, 11.01], [0.59, 11.53, 1.31], [9.11, 10.05, 7.44], [7.88, 10.91, 0.26], [12.15, 10.36, 11.32], [6.09, 4.14, 8.46], [1.19, 3.77, 2.98], [10.29, 12.26, 12.14], [6.19, 7.23, 3.86], [1.46, 11.96, 9.93], [4.78, 10.6, 4.32], [6.1, 6.74, 9.53], [0.73, 9.26, 8.45], [6.91, 11.55, 8.06], [10.54, 11.98, 3.89], [9.5, 3.89, 2.14], [0.73, 7.38, 10.99], [1.78, 0.98, 3.25], [3.82, 7.99, 8.5], [0.28, 5.68, 1.35], [11.81, 7.69, 6.48], [11.28, 0.35, 9.76], [8.74, 8.03, 9.54], [0.33, 11.9, 5.55], [11.0, 6.56, 9.15], [9.57, 2.8, 4.63], [4.78, 0.58, 2.68], [1.76, 5.31, 5.45], [4.12, 0.77, 5.5], [6.96, 1.83, 0.63], [3.57, 5.49, 9.94], [0.85, 2.03, 8.67], [2.22, 3.63, 12.19], [10.84, 1.68, 6.84], [12.16, 4.37, 7.3], [1.53, 2.54, 5.84], [7.04, 5.59, 1.52], [5.12, 9.64, 1.33], [8.77, 1.75, 8.63], [2.47, 8.7, 0.88], [4.66, 6.97, 1.35], [9.19, 3.94, 7.1], [8.94, 6.45, 4.05], [9.27, 7.02, 7.07], [4.2, 3.7, 6.41], [6.99, 11.34, 2.68], [2.06, 8.86, 6.04], [6.7, 0.6, 10.51], [7.07, 7.79, 12.05]], "Pb": [[10.68, 5.51, 5.84], [0.15, 3.45, 0.72], [4.38, 8.6, 6.11], [2.98, 3.17, 10.02], [4.82, 11.9, 8.99], [12.17, 9.32, 1.41], [6.76, 8.91, 9.96], [2.39, 6.22, 0.06], [8.14, 5.4, 8.97], [11.14, 3.09, 8.97], [3.21, 2.62, 4.32], [7.3, 9.03, 1.92], [1.81, 9.51, 10.4], [5.29, 5.34, 3.05], [9.26, 6.03, 1.82], [5.72, 11.89, 0.59], [3.82, 2.66, 1.09], [8.73, 12.04, 9.59], [11.9, 1.59, 4.53]], "Te": [[7.43, 10.34, 6.61], [7.57, 7.1, 5.17], [10.09, 8.29, 8.21], [0.59, 0.19, 8.3], [8.38, 2.78, 3.17], [6.47, 6.02, 12.07], [2.99, 11.62, 5.89], [12.18, 12.24, 11.42], [1.66, 4.1, 6.88], [1.16, 7.83, 7.3], [11.4, 6.51, 11.01], [2.27, 11.93, 2.09], [11.46, 10.63, 4.83], [5.84, 12.11, 4.01], [3.84, 8.49, 2.13], [9.02, 2.1, 6.72], [9.24, 11.71, 1.34], [6.75, 2.35, 11.19], [0.91, 5.6, 3.24], [4.54, 6.25, 8.54], [5.61, 2.8, 7.22]]}}, "density": {"method": "The volume that VASP's r²SCAN+rVV10 gave after the learned potential's quench.", "known_error": "It was 4% from the measured density (root mean square) in 45 oxide glasses and dense films.", "g_per_cm3": 6.73}, "thermal_conductivity": {"method": "Calculated by the harmonic theory of Allen and Feldman, in r²SCAN+rVV10 without spin, by our plane-wave PAW DFT code. That relaxed the cell's atoms again at its volume, to 0.003 eV/Å, and found its force constants by perturbation theory, at 500 eV and Γ. They were interpolated to 4×4×4 wavevectors, with the long-ranged forces of the Born charges. A mode's diffusivity sums its couplings to the others by the heat flux, and we gave that sum's delta function a Gaussian's standard deviation of 0.66 meV, which is four spacings of the lower half of the modes. The modes have Bose–Einstein statistics, and the structure is frozen at every temperature. Anharmonicity, the long free paths of sound waves, any electrons' heat and a film's interfaces are left out.", "known_error": "It usually reads low, and it failed its check on films. For about 55 bulk oxide glasses at room temperature, it gave a median 0.8 of the measured value, and 0.65 to 1.1 for eight in ten. About a quarter of those were measured as diffusivities, which we multiplied by our own heat capacities. For 19 oxide and nitride films the median was 0.8 too, but that range was 0.5 to 1.6, and it predicted the changes between one laboratory's films no better than assuming none. In–Zn and In–Ga–Zn oxides read 0.45 to 0.75, and no oxide of Hf or Zr could be checked. Other temperatures are nearly unchecked, and the cold values can be much lower still, as Si₃N₄'s was at 100 K.", "at_300_k_w_per_m_k": 0.348, "along_x_y_and_z_at_300_k_w_per_m_k": [0.365, 0.317, 0.362], "by_temperature_w_per_m_k": {"100 K": 0.225, "150 K": 0.273, "200 K": 0.307, "250 K": 0.331, "300 K": 0.348, "400 K": 0.37, "500 K": 0.383, "600 K": 0.39}}, "dielectric_response": {"method": "Perturbation theory in r²SCAN+rVV10 by our DFT code, on a shifted 2×2×2 mesh, with the ions' part from the harmonic modes at Γ. One soft mode can dominate that part in a cell.", "known_error": "These weren't themselves checked against measurements. In 356 oxide cells both constants were a median 2% above those of a method in VASP, whose static constant erred by about 25% against measured oxides. That one was 1.6 to 1.8 times too high for five of nine films with much La or Zr, and only 0.4 to 0.6 of the four highest measured constants, those of Nb₂O₅, SrTa₂O₆, LaLuO₃ and a bismuth borate.", "electronic_dielectric_constant": 4.51, "static_dielectric_constant": 21.5, "mean_born_charges_e": {"O": -2.22, "Pb": 3.13, "Te": 3.6}}, "run_times": ["r²SCAN+rVV10 relaxation, perturbation theory with a field and Allen–Feldman sums in our DFT code (101 atoms): 1,046 s on 16 vCPUs (AMD EPYC)."]}